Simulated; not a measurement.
{"formula": "AgMg2AlSe4", "space_group": "I-42m", "property": "point defect", "of": {"defect": "Sc on Mg's site"}, "method": {"name": "r²SCAN+rVV10 supercell at one k-point, searched from several starting structures in PBEsol, corrected for its size, and set against HSE06's band edges", "program": "VASP 6.6.1, with our DFT code for the band edges and the permittivity, and pydefect 0.10.1 for the correction", "known_error": "Twenty donors' levels were 0.15 eV from measured ones on average, but the seven deeper than 0.1 eV were 0.4 off and the worst 1.4; formation energies were 0.5 eV off for Schottky and Frenkel pairs, nearly all in halides, and a like calculation of neutral oxygen vacancies was 0.8 eV off."}, "notes": ["Charges from +1 to −3 were calculated, in a supercell of 48 atoms whose images lie 11.0 Å apart. There, at one mean-value k-point, away from Γ, VASP relaxed 16 defect structures with PBEsol, and then, with r²SCAN+rVV10, the best at each charge that the defect held. A relaxation stops, often at its first step in the second functional, once it is predicted to gain under 4 meV more in the first or 8 meV in the second, and that gain is counted. One that runs out of steps may have up to 50 meV left. The size correction (after Kumagai and Oba) uses a static permittivity of 7.2 to 7.4 by axis.", "Where Sc has a partly filled d or f shell, its levels are less sure, since r²SCAN misplaces such a shell.", "The remaining notes are on the crystal's structure and ground state.", "r²SCAN+rVV10 puts Cu's and Ag's filled d levels too high, so such a compound's gap is typically 0.6 to 1.1 eV too narrow, and can close."], "caution": "Some of these results are doubtful; see the notes after them.", "structure": {"cell": {"a": 5.972, "c": 11.287}, "sites": [["Ag", "2a", 0, 0, 0], ["Mg", "4d", 0, 0.5, 0.25], ["Al", "2b", 0, 0, 0.5], ["Se", "8i", 0.2305, 0.2305, 0.3775]], "relaxed_in": "r²SCAN+rVV10", "starting_structure": "a calculated one from the Alexandria database"}, "values": {"host_band_gap_eV": 2.91, "stable_charges": [1, 0], "further_charges_may_be_stable": true, "transition_levels": [{"charges": "+1/0", "above_valence_band_eV": 2.19, "below_conduction_band_eV": 0.72, "kind": "electron localised at the defect"}], "formation_energy_with_fermi_level_at_valence_band_top_eV": {"+1": -0.36, "0": 1.83, "-1": 5.02}, "formation_energy_with_fermi_level_in_mid_gap_eV": 1.1, "growth_for_these_energies": {"favours_the_defect": "most", "chemical_potentials_from_elements_at_0_K_eV": {"Sc": -4.07, "Mg": -2.36}, "in_equilibrium_with": ["the phases into which the crystal would decompose, in its place", "elemental Ag", "solid MgSe from the Materials Project", "solid AgAlSe₂ from the Materials Project", "solid Sc₂Se₃ from the Materials Project", "solid MgAl₂Se₄ (structure by analogy)"]}, "unpaired_electrons": {"+1": 0, "0": 1}, "capture_of_a_carrier": {"charge_before": 0, "captures": "hole", "zero_phonon_line_eV": 2.19, "relaxation_energy_eV": 0.28, "mean_phonon_energy_meV": 33, "huang_rhys_factor": 8.4, "classical_barrier_to_nonradiative_capture_eV": 3.22, "emission_peak_if_radiative_eV": 1.9, "emission_width_at_300_K_eV": 0.3}}, "ground_state": {"method": "r²SCAN+rVV10", "program": "our DFT code", "energy_above_hull_meV_per_atom": 10, "magnetic_order": "none"}, "notes_on_the_results": {"notes": ["Aligned by the mean electrostatic potential, HSE06's valence-band top lies 0.43 eV below r²SCAN+rVV10's, and its conduction-band bottom 0.12 eV above r²SCAN+rVV10's, whose gap is 2.35 eV with the supercell's settings. Unless it is said below, a deep level stays put while those edges move, so its depth changes by that edge's shift.", "At the level (+1/0) the electron is localised on a single Sc (one with 4 Se neighbours). Its energy is taken from the orbital that it fills, in the distorted cell with that orbital empty, since r²SCAN would spread it out, and moves with the conduction-band bottom from r²SCAN to HSE06. It isn't known whether the defect can turn negative, since no starting structure put a second electron into the first one's distortion.", "At a charge of +1, it has 4 Se at 2.59 Å, where Mg had 4 Se at 2.56 Å. At a charge of 0 the defect has the localised electron. 89% of its orbital is on one Sc. The Sc's 4 bonds to Se, of 2.59 Å, lengthen by 0.05 Å.", "At a charge of −1 it or the atoms near it can rearrange, but the best such structure that was found misses being stable by 0.28 eV where it comes nearest: it has 4 Se at 2.61 to 2.78 Å and 1 Ag at 2.76 Å, where Mg had 4 Se at 2.56 Å, and lies 0.4 Å off the site, and one Ag atom has moved 1.4 Å towards the defect's site.", "These energies put the crystal 10 meV per atom above its competing phases of other formulas, which is within the functional's error, so it is taken as level with them, which narrows the chemical potentials' range or fixes them.", "At a charge of 0 the defect can capture a hole from the valence-band top, which frees 2.19 eV. The atoms then move, by 1.9 amu^½ Å in mass-weighted distance, and give 0.28 eV to phonons, so the emission peaks at 1.90 eV. Of that relaxation, 0.12 eV is the correction for the cell's size, mostly for the ions' polarisation beyond it. The motion and its forces are only those within the cell. By the forces that set off that motion, the phonons' mean energy is 33 meV, and so the Huang–Rhys factor is 8.4. That makes the band 0.23 eV wide at half its height in the cold, and 0.30 eV at 300 K. The two states' parabolas cross 3.2 eV up, which is the classical barrier to capture without light. Any error in HSE06's gap passes into these energies. Stiff modes rule the phonons' mean energy, so the Huang–Rhys factor is a lower bound. In our tests in GaN, this method's emission peaks were 0.15 to 0.9 eV too low.", "With the Fermi level at the valence-band top, the formation energy is 8.84 eV at a charge of −2 and 12.43 eV at −3. By these runs those charges are never stable, and in a larger cell the defect may not keep them.", "With the Fermi level less than 0.36 eV above the valence-band top its energy is below zero, so it would form until it had pushed the Fermi level back.", "Only the nearest neighbours are listed, so longer bonds may be left out. HSE06 often makes so wide a gap too narrow, by a few tenths of an eV or, in the widest, by over 2 eV, so levels may lie further from one edge or both than is given, and one just inside the true gap may be missed. The edges' error also passes into the formation energies of charged states, and of those with a shallow or localised carrier."]}, "run_times": {"this_property": ["Our DFT code, r²SCAN single point, 2 runs (8 atoms): 6 s (75 k-points) and 15 s (200 k-points) on 4 vCPUs (Intel Xeon).", "Our DFT code, r²SCAN single point with band energies, 3 runs (8 atoms): from 6 s (75 k-points, bands at 10 k-points) to 13 s (75 k-points, bands at 50 k-points) on 4 vCPUs (Intel Xeon), summing to 28 s.", "Our DFT code, HSE06 single point with band energies (8 atoms, 75 k-points, bands at 1 k-point): 47 s on 16 vCPUs (AMD EPYC).", "Our DFT code, r²SCAN DFPT Γ-point phonons, permittivity and Born charges with their ground state (8 atoms, 75 k-points, further k-points of its own for the field's response): 67 s on 4 vCPUs (Intel Xeon 6975P-C).", "pydefect, finite-size charge corrections, 23 runs: 2 to 4 s each on 4 vCPUs (AMD EPYC), summing to 68 s.", "Its runs, timed or not, include those on the perfect crystal, and any on an element, but not those behind its hull of competing phases."]}}